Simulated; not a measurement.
{"formula": "Tl", "space_group": "Im-3m", "property": "electron–phonon coupling and superconductivity", "method": {"name": "An attempt at harmonic phonons and their coupling to the electrons by linear response in PBEsol, with spin–orbit coupling, and then at the isotropic Eliashberg equations, with an assumed μ* of 0.13, the conventional value (arXiv:cond-mat/9604124), which we take at the phonons' root mean square energy", "program": "dft"}, "notes": ["The second relaxation has no spin–orbit coupling.", "It's in PBEsol since we don't run r²SCAN's linear response with spin–orbit coupling."], "caution": "Some of these results are doubtful; see the notes after them.", "structure": {"cell": {"a": 3.919}, "sites": [["Tl", "2a", 0, 0, 0]], "relaxed_in": "r²SCAN", "starting_structure": "a calculated one from the Materials Project"}, "values": {"electron_phonon_coupling_lambda": null, "superconducting_temperature_K": null}, "ground_state": {"method": "r²SCAN", "program": "dft", "energy_above_hull_meV_per_atom": 5, "magnetic_order": "none"}, "notes_on_the_results": {"notes": ["No value is given. In PBEsol it has an imaginary harmonic phonon, of 0.8i meV at q = (0.5, 0.5, 0) in the reciprocal axes of the cell that is given, which is small enough to be an error of the meshes or the functional. In that phonon, Tl has 100% of the atoms' mean square displacement. Of the mean square motion between Tl and its nearest neighbours (Tl), nearly all is across the bonds. There were 3 runs, in which the phonons' mesh, the k-points and the Fermi surface's mesh stood for supercells of the following widths. At 17, 50 and 120 Å, some phonons came out imaginary between the calculated wavevectors, and λ was 1.18. At 20, 40 and 133 Å, a calculated phonon was imaginary, at 1.0i meV. At 20, 60 and 133 Å, a calculated phonon was imaginary, at 0.8i meV. The last run that gave numbers is the one at 17, 50 and 120 Å.", "The run's numbers follow all the same. They may be far off.", "The DFT code relaxed the crystal again in PBEsol, where its volume is 5.0% smaller. Linear response gave its harmonic phonons and their coupling to the electrons, with spin–orbit coupling, on a mesh that stands for a supercell 17 Å wide. The electrons' smearing of 0.4 eV, with which the phonons were calculated, can hide a weak charge-density wave. For the sums over the Fermi surface, the phonons and their coupling were interpolated onto a much denser mesh.", "Coupling: λ = 1.18, with 0.42 states per eV per atom at PBEsol's Fermi level. The phonons that couple have a logarithmic mean of 2.5 meV and a root mean square of 4.3 meV, so λ⟨ω²⟩ = 22 meV². That product goes inversely as the mass of the atoms that move, so it weighs light atoms most, and compares the strength of scattering only between crystals of like masses. The highest phonon is 9.4 meV.", "Phonons under 2.7 meV give half of λ. Phonons this soft may be real, or too soft. In our test, r²SCAN gave Cd such phonons, and over twice its measured λ. By wavevector, the 25% of the zone that couples most strongly gives half.", "Transition: the isotropic Eliashberg equations give 2.3 K with an assumed repulsion of μ* = 0.13 at the phonons' root mean square energy, 2.8 K with 0.10 and 1.9 K with 0.16. McMillan's formula gives 2.3 K, and Allen and Dynes's 2.5 K.", "The anisotropic equations, which let the gap vary over the Fermi surface as it can in a clean crystal, and follow the density of states away from the Fermi level, give 2.4 K. At a quarter of that temperature, the middle 90% of the states at the Fermi level have gaps of 0.32 to 0.48 meV, a spread of 37% of their mean.", "The coupling makes the electrons 1 + λ = 2.18 times as heavy, and with that their heat capacity over the temperature is γ = 2.18 mJ/(mol K²) per formula unit. The bands alone give a plasma energy of E = 8.1 eV and a Fermi speed of v = 1.31 × 10⁶ m/s, in the mean over directions. Without defects, the London penetration depth is then ħc√(1 + λ)/E = 36 nm. Mitrović's fit gives a superconducting gap of Δ = 0.406 meV for the isotropic transition, and so a coherence length of ħv/(πΔ(1 + λ)) = 309 nm.", "With an eighth of the points on the mesh for the Fermi surface, λ comes out 9% higher, and the transition within 0.1 K. That is usually mostly the coarser mesh's own error, and no error bar. The full mesh's density of states is within 3% of the converged one. These numbers are from the run at 17, 50 and 120 Å. The usual correction of the interpolated phonons, from a finer mesh of k-points, couldn't be had, so they are interpolated plainly, which can put λ a fifth or more off.", "The remaining notes are on the crystal's structure and ground state.", "r²SCAN puts another form of this element lower, and its energy above the hull is measured from that."], "on_the_method": {"known_error": "In our tests on 11 heavy superconductors it gave 0.4 to 3.4 times the measured transition temperatures, and typically 0.8 times. Those runs had passed the checks that this one failed."}}, "run_times": {"this_property": ["PBEsol single point (1 atom, 7×7×7 k-mesh): 3 s on 4 vCPUs (Intel Xeon).", "PBEsol relaxation, 2 runs (1 atom): 3 s (15×15×15 k-mesh, 5 steps) and 5 s (20×20×20 k-mesh, 4 steps) on 4 vCPUs (AMD EPYC).", "PBEsol+SOC DFPT electron–phonon coupling with its ground state, Boltzmann resistivity and Eliashberg equations (1 atom, 15×15×15 k-mesh, 5×5×5 q-mesh, 36×36×36 fine k- and q-mesh): 1.7 min on 60 vCPUs (Intel Xeon).", "PBEsol+SOC DFPT electron–phonon coupling with its ground state, Boltzmann resistivity and Eliashberg equations, completed despite an imaginary phonon, 2 runs (1 atom, 6×6×6 q-mesh, 40×40×40 fine k- and q-mesh): 2.1 min (12×12×12 k-mesh) and 2.9 min (18×18×18 k-mesh) on 60 vCPUs.", "Together these used 6.8 vCPU-hours."]}}